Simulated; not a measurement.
{"title": "H₂O breaking the Si–Si back bond of (*Si)₂Si(OH)₂, with a second H₂O as the proton's relay, on Si₀.₅Ge₀.₅(100)-(2×1), with one H on each dimer atom (after 1 H₂O), at site 6", "sort": "cleavage of a back bond", "process": "chemical etching, by neutral molecules or atoms in a vacuum, with no ions, light or solvent", "equation": "(*Si)₂Si(OH)₂ + H₂O(g) + H₂O(g) → (*Si)Si(OH)₃ + *SiH + H₂O(g)", "notation": "A star marks an atom that is bound to the rest of the solid, a dot a dangling bond, and (g) one molecule or atom in the gas.", "surface": "Si₀.₅Ge₀.₅(100)-(2×1), with one H on each dimer atom. On the reacting Si atom, OH took the place of H. The surface had already been through (*GeH)(*Si)₂Si(OH) + H₂O(g) → (*Si)₂Si(OH)₂ + *GeH₂. Each earlier step gave the lowest such product that a search found, whatever its barrier.", "molecules": ["H₂O, water"], "series": [{"series": "A molecule breaks one of a surface atom's bonds (the etchant: H₂O; the surface: Si₀.₅Ge₀.₅(100)-(2×1), with one H on each dimer atom; the site: 6; the bond: to *Si (a back bond); the atom's end groups: (OH)₂; the atom's bonds to the solid: 2; the earlier steps: 1 × H₂O)", "what_changes": "the proton's relay", "here": "H₂O"}, {"series": "A molecule breaks one of a surface atom's bonds (the etchant: H₂O; the proton's relay: H₂O; the atom's end groups: (OH)₂; the atom's bonds to the solid: 2; the earlier steps: 1 × H₂O; the kind of bond: one to the solid)", "what_changes": "the surface and its site, and where an atom has unlike bonds the one that breaks", "here": "Si₀.₅Ge₀.₅(100)-(2×1), with one H on each dimer atom; site 6; (*Si)₂Si(OH)₂; bond to *Si (a back bond)"}, {"series": "A molecule breaks one of a surface atom's bonds (the etchant: H₂O; the proton's relay: H₂O; the surface: Si₀.₅Ge₀.₅(100)-(2×1), with one H on each dimer atom; the site: 6; the atom's end groups at first: (OH); the kind of bond: one to the solid; the earlier steps' gas: H₂O)", "what_changes": "the number of earlier steps on that atom, and where an atom has unlike bonds the one that breaks", "here": "1, (*Si)₂Si(OH)₂, bond to *Si (a back bond)"}], "method": {"slab": "The slab was cut from the bulk crystal, with 7 atomic layers and an H-capped back. The lowest 2 layers and their H are held. For this record DFT relaxed all but the 32 held atoms of the slab's 84 (Ge₂₈Si₂₈H₂₆O₂), in a periodic cell of 11.07 by 11.07 Å at 90° (1.22 nm²) that is 27.5 Å high. The cell's sides and the held atoms' places were set beforehand, with our DFT code, another plane-wave PAW code.", "dft": "Plane-wave PAW DFT in VASP 6.6.1, with a cutoff of 500 eV, a 2×2 mesh of k-points shifted from Γ by 0.5 and 0.5 of a step, Gaussian smearing of 0.01 eV and a dipole correction. Each gas is one molecule in a box, at the same cutoff. The PAW datasets are VASP's Ge_GW, H_GW, O_GW_new and Si, whose projectors are applied in real space on slabs. Structures were converged on r²SCAN+rVV10's own forces, to 0.03 eV/Å unless a doubt says otherwise, by our optimiser, in which a learned potential only chooses the next point. Each energy is then a single point from a fresh start, with its total moment held at a whole number. Where a closed shell on a slab had orbitals that polarise easily, or a narrow gap, a start with opposed moments was tried too, and a triplet if that won, if the gap was narrow or, in r²SCAN+rVV10, if one atom had filled and empty levels close together. A molecule with a small gap was tried at other total moments. Other methods began from r²SCAN+rVV10's moments, and on a slab kept an open shell's total. The lowest state is given, and that search can miss a lower one. The values in HSE06-D3(BJ), rev-vdW-DF2 and RPBE are such single points on r²SCAN+rVV10's structures, and not those methods' own minima or saddles. RPBE has no dispersion term, so can put a state that dispersion binds, as it does a large adsorbed molecule, far too high. Short launches in RPBE start each run, seed its spins, and print the charges of r²SCAN+rVV10's orbitals, which they then hold still. Their energies and forces, of which VASP can warn, aren't used. HSE06's exact exchange is on VASP's coarser grid (PRECFOCK = Fast), which by an estimate puts about 1% of such cases off by 0.02 to 0.05 eV, or over 10% of a small value.", "search": "Paths were searched with the potential PET-MAD (PET-MAD-S 1.6, learned from r²SCAN without spin), with D3(BJ) added. From 2 choices of reacting atoms it relaxed 193 poses with the bonds half made, tried to climb from 26 of them to saddles, and drove the bonds from 42 other starts, and found 3 paths, repeats included. 3 of the lowest paths were then tried in DFT. The record gives one that runs downhill from the gas if there is one, and otherwise the lowest, preferring those without side reactions. Each saddle has a negative curvature in DFT, and was followed down on both sides. A lower path, or another reaction altogether, may exist. Any barrier between the gas and the path's start wasn't searched for in DFT. Beside those counts, a second search from 39 new starts, with another learned potential, offered DFT no further path. The lowest product was also sought by a second search, from new starts. Adsorbed forms were then sought again, by 236 relaxations on PET-MAD, this time also keeping those in which a proton passes to a base. DFT relaxed none of the new forms.", "clusters": "A value “on a cluster” is the slab's in HSE06-D3(BJ), plus the named method's less HSE06-D3(BJ)'s on H18Ge3O4Si3, which is cut from each structure around the reacting atoms, with H on its 11 cut bonds. A gas is its own cluster. Those runs are PySCF's, all-electron and scalar-relativistic (X2C), with density fitting and no counterpoise correction. The functionals are in x2c-TZVPPall with added diffuse functions, and the VV10 and rVV10 terms are evaluated on densities that were converged without them. Whatever the cluster leaves out, such as most of a molecule's binding by dispersion, stays the hybrid's. As a test of the cut, the change from r²SCAN+rVV10 to HSE06-D3(BJ) in the barrier differs by 0.05 eV between cluster and slab, or 4% of that value. In six steps of deposition, ωB97M-V's values on a cluster lay a mean 0.07 eV (6%) from its values on the whole slab in our DFT code, mostly binding more, and 0.19 eV (25%) for one adsorption.", "zero_point_terms": "They are harmonic, from the vibrations of 17 atoms at and around the reacting bonds, with all the others held. DFT's are from central differences of 0.03 Å, which soften the turning of an X–H, so that a free H₂'s or HF's reads up to about 200i cm⁻¹. "}, "known_errors": ["Where 17 saddles from the same search were set against experiments, mostly for small molecules on silicon and metals, r²SCAN+rVV10's energy from the gas was off by 0.38 eV on average (70% of their mean size), and too low in 16. Against seven measured activation energies of eliminations from silanes, halodisilanes and germanes in the gas, r²SCAN+rVV10 with zero-point terms was off by 0.18 eV on average (8%), and missed our mark on the changes between like reactions (0.28 eV off, or about 100% of their mean size). On those molecules ωB97M-V (7%) and CCSD(T) (5%) met our marks. The highest step of one atom's removal didn't predict the measured activation energies of eight whole etches of Si and SiO₂, and missed our mark. Three of those, all by halogens or their atoms, had a stage for which no path to a stable product was found, and the other five were off by 0.8 eV on average (about 80%). These checks, and any counts of repeated searches, are from calculations in our DFT code, another code. The quickest 26 of 28 steps that were searched afresh in both codes had the same sort of outcome, though in one a search found only a part of the path. Their r²SCAN+rVV10 barriers and other energies differed by a mean 0.018 eV (under 2%), and by at most 0.05 eV but for two reaction energies (0.13 and 0.28 eV), whose searches probably found different products. The other 2 weren't compared.", "In a random 44 steps with a whole barrier, a harder search from another seed moved that by a mean 0.04 eV (3%), and lowered no highest saddle by over 0.05 eV, but in two it found only a barrier 0.3 or 0.5 eV (5 or 48%) higher. Of eight with a partial or stray path, it lowered one by 1.05 eV (75% of those barriers' mean). Of 11 with no barrier, it gave a saddle in one. ", "Energies are electronic ones, extrapolated to no smearing, with no zero-point, thermal or entropy terms and no spin–orbit coupling. They hold for this slab and coverage, and the slab's size wasn't varied for this case.", "A lower adsorbed form may still lie nearby. ", "A surface that earlier steps prepared may not be in its lowest form. "], "doubts": ["The alloy is one random arrangement, with each layer half Ge and every dimer Si–Ge, whereas Ge gathers at a real face."], "reacting_bonds": {"mechanism_searched": "The reacting Si atom gains OH, and the Si atom from which it parts gains H. The proton goes by way of a second H₂O, which takes it and gives up one of its own.", "site_and_mechanism": "by a relay", "bonds_to_form": ["Si55–O85", "O88–H86", "Si47–H89"], "bonds_to_break": ["O85–H86", "O88–H89", "Si55–Si47"]}, "outcome": "One saddle was found on the path.", "values": [{"quantity": "barrier", "definition": "The energy of the saddle less that of the adsorbed complex. The path itself starts 0.36 eV above the latter, and no barrier between those two was calculated.", "eV": {"r²SCAN+rVV10": 1.46, "HSE06-D3(BJ)": 1.53, "rev-vdW-DF2": 1.49, "RPBE": 1.86, "ωB97M-V on a cluster": 1.5}, "agreement": "The slab's 3 methods with dispersion span 0.07 eV, or 5% of r²SCAN+rVV10's value.", "zero_point_term_to_add_eV": {"r²SCAN+rVV10": -0.03}}, {"quantity": "saddle's energy from the gas", "definition": "The energy of the saddle less that of the reactants apart. It's negative where the saddle lies below the gas's level.", "eV": {"r²SCAN+rVV10": 0.35, "HSE06-D3(BJ)": 0.49, "rev-vdW-DF2": 0.44, "RPBE": 1.41, "ωB97M-V on a cluster": 0.5}, "agreement": "The slab's 3 methods with dispersion agree on the sign, and span 0.14 eV, or 40% of r²SCAN+rVV10's value. RPBE, without dispersion, has the same sign as r²SCAN+rVV10.", "zero_point_term_to_add_eV": {"r²SCAN+rVV10": 0.18}}, {"quantity": "reverse barrier", "definition": "The energy of the saddle less that of the path's end.", "eV": {"r²SCAN+rVV10": 1.57, "HSE06-D3(BJ)": 1.47, "rev-vdW-DF2": 1.43, "RPBE": 1.58, "ωB97M-V on a cluster": 1.72}, "agreement": "The slab's 3 methods with dispersion span 0.14 eV, or 9% of r²SCAN+rVV10's value.", "zero_point_term_to_add_eV": {"r²SCAN+rVV10": 0.07}}, {"quantity": "adsorption energy", "definition": "The energy of the adsorbed complex less that of the reactants apart. It's negative where the gas binds, before it reacts. Only places near the reacting sites were searched.", "eV": {"r²SCAN+rVV10": -1.11, "HSE06-D3(BJ)": -1.04, "rev-vdW-DF2": -1.05, "RPBE": -0.45, "ωB97M-V on a cluster": -1.0}, "agreement": "The slab's 3 methods with dispersion agree on the sign, and span 0.07 eV, or 6% of r²SCAN+rVV10's value. RPBE, without dispersion, has the same sign as r²SCAN+rVV10.", "zero_point_term_to_add_eV": {"r²SCAN+rVV10": 0.21}}, {"quantity": "reaction energy", "definition": "The energy of the products apart less that of the reactants apart. It's negative where the step releases energy. The surface after was relaxed from this path's end, and may not be in its lowest form.", "eV": {"r²SCAN+rVV10": -0.87, "HSE06-D3(BJ)": -0.69, "rev-vdW-DF2": -0.69, "RPBE": -0.21, "ωB97M-V on a cluster": -0.92}, "agreement": "The slab's 3 methods with dispersion agree on the sign, and span 0.18 eV, or 21% of r²SCAN+rVV10's value. RPBE, without dispersion, has the same sign as r²SCAN+rVV10.", "zero_point_term_to_add_eV": {"r²SCAN+rVV10": 0.03}}, {"quantity": "reaction energy to the lowest product found", "definition": "The same equation's energy, to the lowest product of a separate search over sites and conformers, which a learned potential proposed and DFT relaxed. No path to that product was calculated. This case's series take this value. Its route or site: by a relay. In it Si48 is bonded to H89, Si35, Si40 and Ge56; Si55 is bonded to O80, O82, O85 and Si47; O85 is bonded to H87 and Si55; H89 is bonded to Si48.", "eV": {"r²SCAN+rVV10": -0.94, "HSE06-D3(BJ)": -0.77, "rev-vdW-DF2": -0.8, "RPBE": -0.38}, "agreement": "The slab's 3 methods with dispersion agree on the sign, and span 0.17 eV, or 18% of r²SCAN+rVV10's value. RPBE, without dispersion, has the same sign as r²SCAN+rVV10."}, {"quantity": "reaction energy before anything leaves", "definition": "The energy of the path's end less that of the reactants apart.", "eV": {"r²SCAN+rVV10": -1.22, "HSE06-D3(BJ)": -0.98, "rev-vdW-DF2": -0.99, "RPBE": -0.17, "ωB97M-V on a cluster": -1.22}, "agreement": "The slab's 3 methods with dispersion agree on the sign, and span 0.24 eV, or 20% of r²SCAN+rVV10's value. RPBE, without dispersion, has the same sign as r²SCAN+rVV10.", "zero_point_term_to_add_eV": {"r²SCAN+rVV10": 0.11}}, {"quantity": "desorption energy of what leaves", "definition": "The energy of the products apart less that of the path's end. It includes the surface's relaxation afterwards, and no barrier to it was searched for.", "eV": {"r²SCAN+rVV10": 0.35, "HSE06-D3(BJ)": 0.29, "rev-vdW-DF2": 0.3, "RPBE": -0.04, "ωB97M-V on a cluster": 0.3}, "agreement": "The slab's 3 methods with dispersion agree on the sign, and span 0.06 eV, or 17% of r²SCAN+rVV10's value. RPBE, without dispersion, has the opposite sign to r²SCAN+rVV10.", "zero_point_term_to_add_eV": {"r²SCAN+rVV10": -0.08}}], "rate_constants": {"about": "log₁₀ of rates in s⁻¹ over one saddle at one site, by harmonic transition-state theory. Each takes its method's energies, and r²SCAN+rVV10's quantum vibrations of the atoms that the zero-point terms cover, with those under 50 cm⁻¹ raised to that. The spread is that of the methods with dispersion. It isn't the whole error, since tunnelling, other paths, anharmonic motion and the other atoms' entropy are left out. None is given where a barrier is too low for the theory, or from a molecule that the method binds by under 3kT. They haven't been checked against measurements, and aren't rates of growth or etching.", "tables": [{"of": "From the adsorbed complex over the saddle. The molecule can desorb instead, so this doesn't rank gases by how readily they react.", "rates": [{"celsius": 25, "log10_per_second": {"r²SCAN+rVV10": -12.6, "HSE06-D3(BJ)": -13.8, "rev-vdW-DF2": -13.2, "RPBE": -19.4, "ωB97M-V on a cluster": -13.4}, "spread_in_decades": 1.2}, {"celsius": 250, "log10_per_second": {"r²SCAN+rVV10": -2.5, "HSE06-D3(BJ)": -3.2, "rev-vdW-DF2": -2.8, "RPBE": -6.3, "ωB97M-V on a cluster": -2.9}, "spread_in_decades": 0.7}, {"celsius": 600, "log10_per_second": {"r²SCAN+rVV10": 2.8, "HSE06-D3(BJ)": 2.4, "rev-vdW-DF2": 2.6, "RPBE": 0.5, "ωB97M-V on a cluster": 2.5}, "spread_in_decades": 0.4}]}, {"of": "Backwards from the path's end over the saddle. The molecule can desorb instead, so this doesn't rank gases by how readily they react.", "rates": [{"celsius": 25, "log10_per_second": {"r²SCAN+rVV10": -16.0, "HSE06-D3(BJ)": -14.3, "rev-vdW-DF2": -13.6, "RPBE": null, "ωB97M-V on a cluster": -18.5}, "spread_in_decades": 4.9}, {"celsius": 250, "log10_per_second": {"r²SCAN+rVV10": -4.4, "HSE06-D3(BJ)": -3.5, "rev-vdW-DF2": -3.0, "RPBE": null, "ωB97M-V on a cluster": -5.8}, "spread_in_decades": 2.8}, {"celsius": 600, "log10_per_second": {"r²SCAN+rVV10": 1.6, "HSE06-D3(BJ)": null, "rev-vdW-DF2": null, "RPBE": null, "ωB97M-V on a cluster": null}}]}]}, "states": {"about": "All of these are r²SCAN+rVV10's, unless a key names another method. An atom's number is its place in the cell, and a bonded neighbour is any atom within about 1.3 times the sum of the covalent radii, which at a saddle can be a mere contact. Energies count from the surface before the step, with any arriving gas far away. An imaginary wavenumber is from DFT's curvature along a direction that the optimiser's model gave, so its size is roughly a lower limit. Stiff vibrations are the harmonic ones above 1300 cm⁻¹, of the atoms around the reacting bonds alone. A slab's gap and edges are those of the whole thin slab at its k-points, surface states and underside included, so they aren't the material's own. Those points omit Γ, so they can overstate even the slab's gap, and serve only to compare states. Where a molecule has no bound empty level, its LUMO is a state of its box. The dipole is the whole cell's, and is positive where its positive end is on top. Bader's charges are left out where their basins were doubtful, and on a slab with covalent bonds between like atoms, where their signs can mislead. Hirshfeld's are on another scale, and are usually several times smaller. ", "in_order": [{"state": "the surface before the step", "is": "a minimum", "lengths_Å": {"Si55–Si47": 2.36}, "stiff_vibrations_per_cm": [2082, 3658, 3805], "bonded_neighbours_Å": {"Si47": "Si55 2.36, Ge38 2.38, Ge50 2.41, Ge39 2.41", "Si55": "O82 1.64, O80 1.65, Si47 2.36, Si48 2.36"}, "hirshfeld_charges_e": {"Si47": -0.01, "Si55": 0.29}, "gap_eV": {"r²SCAN+rVV10": 1.71, "HSE06-D3(BJ)": 2.11}, "band_edges_from_the_vacuum_eV": {"r²SCAN+rVV10": {"highest_filled": -4.97, "lowest_empty": -3.26}, "HSE06-D3(BJ)": {"highest_filled": -5.2, "lowest_empty": -3.09}}, "dipole_e_Å": 0.05}, {"state": "the first arriving gas", "is": "a molecule of H₂O", "lengths_Å": {"O85–H86": 0.96}, "stiff_vibrations_per_cm": [1629, 3778, 3882], "bonded_neighbours_Å": {"O85": "H86 0.96, H87 0.96", "H86": "O85 0.96"}, "hirshfeld_charges_e": {"O85": -0.31, "H86": 0.15}, "homo_lumo_gap_eV": {"r²SCAN+rVV10": 7.19, "HSE06-D3(BJ)": 7.95}}, {"state": "the second arriving gas", "is": "a molecule of H₂O", "lengths_Å": {"O88–H89": 0.96}, "stiff_vibrations_per_cm": [1629, 3778, 3882], "bonded_neighbours_Å": {"O88": "H89 0.96, H90 0.96", "H89": "O88 0.96"}, "hirshfeld_charges_e": {"O88": -0.31, "H89": 0.15}, "homo_lumo_gap_eV": {"r²SCAN+rVV10": 7.19, "HSE06-D3(BJ)": 7.95}}, {"state": "the adsorbed complex", "is": "a minimum off the path, the lowest that was found with the gas whole, which may lie at another site", "energy_eV": -1.11, "lengths_Å": {"O88–H86": 1.75, "O85–H86": 0.99, "O88–H89": 0.98, "O85–H84": 1.69, "H89–O80": 1.81}, "bonded_neighbours_Å": {"O80": "H81 0.96, Si55 1.68", "H84": "O82 0.99", "O85": "H87 0.96, H86 0.99", "H86": "O85 0.99", "O88": "H90 0.96, H89 0.98", "H89": "O88 0.98"}, "hirshfeld_charges_e": {"O80": -0.25, "H84": 0.11, "O85": -0.24, "H86": 0.11, "O88": -0.26, "H89": 0.11}, "gap_eV": {"r²SCAN+rVV10": 1.72, "HSE06-D3(BJ)": 2.12}, "dipole_e_Å": 0.2}, {"state": "the path's start", "is": "a minimum", "energy_eV": -0.75, "lengths_Å": {"Si55–O85": 3.44, "O88–H86": 1.94, "Si47–H89": 4.62, "O85–H86": 0.97, "O88–H89": 0.96, "Si55–Si47": 2.35}}, {"state": "the saddle", "is": "a saddle", "energy_eV": 0.35, "lengths_Å": {"Si55–O85": 1.67, "O88–H86": 1.03, "Si47–H89": 2.39, "O85–H86": 1.57, "O88–H89": 1.01, "Si55–Si47": 3.57}, "angles_deg": {"H86–O85–Si55": 111, "Si47–Si55–O85": 65, "O85–H86–O88": 146, "H89–O88–H86": 98, "O88–H89–Si47": 146, "Si55–Si47–H89": 64}, "bonded_neighbours_Å": {"Si47": "Ge38 2.38, Ge50 2.43, Ge39 2.43", "Si55": "O80 1.64, O85 1.67, O82 1.69, Si48 2.33", "O85": "H87 0.98, Si55 1.67", "H86": "O88 1.03", "O88": "H89 1.01, H86 1.03, H90 1.03", "H89": "O88 1.01"}, "hirshfeld_charges_e": {"Si47": -0.1, "Si55": 0.39, "O85": -0.24, "H86": 0.15, "O88": -0.11, "H89": 0.12}, "gap_eV": {"r²SCAN+rVV10": 1.32, "HSE06-D3(BJ)": 1.69}, "dipole_e_Å": 0.31}, {"state": "the path's end", "is": "a minimum", "energy_eV": -1.22, "lengths_Å": {"Si55–O85": 1.64, "O88–H86": 0.96, "Si47–H89": 1.48, "O85–H86": 3.89, "O88–H89": 3.17, "Si55–Si47": 3.72}, "stiff_vibrations_per_cm": [1649, 2089, 2196, 3597, 3681, 3802, 3804, 3823], "bonded_neighbours_Å": {"Si47": "H89 1.48, Ge38 2.36, Ge50 2.38, Ge39 2.40", "Si55": "O85 1.64, O80 1.65, O82 1.65, Si48 2.36", "O85": "H87 0.97, Si55 1.64", "H86": "O88 0.96", "O88": "H86 0.96, H90 0.97", "H89": "Si47 1.48"}, "hirshfeld_charges_e": {"Si47": 0.07, "Si55": 0.41, "O85": -0.28, "H86": 0.15, "O88": -0.28, "H89": -0.08}, "gap_eV": {"r²SCAN+rVV10": 1.8, "HSE06-D3(BJ)": 2.2}, "dipole_e_Å": 0.07}, {"state": "the surface after the step", "is": "a minimum", "lengths_Å": {"Si55–O85": 1.64, "Si47–H89": 1.49, "Si55–Si47": 3.72}, "stiff_vibrations_per_cm": [2096, 2165, 3701, 3708, 3799], "bonded_neighbours_Å": {"Si47": "H89 1.49, Ge38 2.36, Ge50 2.38, Ge39 2.40", "Si55": "O82 1.63, O85 1.64, O80 1.65, Si48 2.36", "O85": "H87 0.97, Si55 1.64", "H89": "Si47 1.49"}, "hirshfeld_charges_e": {"Si47": 0.07, "Si55": 0.41, "O85": -0.28, "H89": -0.08}, "gap_eV": {"r²SCAN+rVV10": 1.8, "HSE06-D3(BJ)": 2.2}, "band_edges_from_the_vacuum_eV": {"r²SCAN+rVV10": {"highest_filled": -5.14, "lowest_empty": -3.34}, "HSE06-D3(BJ)": {"highest_filled": -5.36, "lowest_empty": -3.16}}, "dipole_e_Å": -0.04}, {"state": "the leaving gas", "is": "a molecule of H₂O", "lengths_Å": {"O88–H86": 0.96}, "stiff_vibrations_per_cm": [1636, 3782, 3886], "bonded_neighbours_Å": {"H86": "O88 0.96", "O88": "H90 0.96, H86 0.96"}, "hirshfeld_charges_e": {"H86": 0.15, "O88": -0.31}, "homo_lumo_gap_eV": {"r²SCAN+rVV10": 7.2, "HSE06-D3(BJ)": 7.95}}]}, "structures": {"about": "Positions in Å of the reacting groups and the atoms that hold them, with the vacuum along +z. The minima and saddles are r²SCAN+rVV10's. The slab is periodic in its plane, so two bonded atoms may be printed a cell apart.", "the path's start": "Ge38 11.08 8.40 12.48; Ge39 8.30 11.05 12.63; Si47 9.70 9.66 14.00; Si48 12.52 12.39 13.78; Ge50 8.78 7.76 15.15; Si55 11.06 11.19 15.17; O80 10.19 12.34 15.98; O82 11.83 10.30 16.34; O85 7.99 10.71 16.64; H86 8.49 10.20 17.31; H87 8.49 11.54 16.58; O88 9.95 9.44 18.32; H89 9.94 8.49 18.47; H90 10.67 9.59 17.68", "the saddle": "Ge38 11.04 8.37 12.46; Ge39 8.44 10.98 12.69; Si47 9.98 9.73 14.10; Si48 12.49 12.51 13.90; Ge50 8.79 7.82 15.01; Si55 11.40 12.42 15.97; O80 11.40 13.94 16.58; O82 12.19 11.34 17.01; O85 9.82 12.02 16.36; H86 9.77 10.66 17.14; H87 9.24 12.79 16.51; O88 10.26 9.79 17.37; H89 10.22 9.37 16.45; H90 11.20 10.21 17.37", "the path's end": "Ge38 11.07 8.29 12.38; Ge39 8.36 11.06 12.63; Si47 9.74 9.54 13.88; Si48 12.48 12.49 13.93; Ge50 8.78 7.77 15.14; Si55 11.27 12.22 15.94; O80 11.25 13.74 16.59; O82 12.00 11.13 16.95; O85 9.69 11.82 15.97; H86 10.23 8.48 17.88; H87 9.13 12.51 16.36; O88 11.01 8.47 17.32; H89 10.83 10.18 14.65; H90 11.27 9.40 17.23"}, "run_times": ["relaxations with the learned potential PET-MAD and D3(BJ), 2 runs (81 to 84 atoms): 44 to 350 s each on 8 vCPUs (AMD EPYC).", "search for the lowest product with the learned potential PET-MAD and D3(BJ), 3 runs (84 to 90 atoms): 217 to 454 s each on 16 vCPUs (AMD EPYC).", "search for the step's paths with the learned potential PET-MAD and D3(BJ) (90 atoms): 10,959 s on 16 vCPUs (AMD EPYC).", "starts for a second search with the learned potential PET-MAD and D3(BJ) (90 atoms): 282 s on 8 vCPUs (AMD EPYC).", "searches for saddles and their ends with a learned potential, and not DFT (90 atoms): 154 s on one shared H100.", "first guesses at the step's saddles with the learned potential PET-MAD and D3(BJ) (87 atoms): 297 s on 16 vCPUs (AMD EPYC).", "relaxations with a learned potential, and not DFT (87 atoms): 47 s on one shared H100.", "checks of the proposed structures with the learned potential PET-MAD and D3(BJ) (87 atoms): 17 s on 8 vCPUs (Intel Xeon).", "search for adsorbed complexes with the learned potential PET-MAD and D3(BJ), 2 runs (90 atoms): 650 to 681 s each on 16 vCPUs (AMD EPYC, Intel Xeon).", "single points of a molecule or a capped cluster in HSE06-D3(BJ), ωB97M-V, r²SCAN+rVV10, in a triple-zeta basis, in PySCF, 5 runs (22 to 28 atoms): 176 to 306 s each on 16 vCPUs (AMD EPYC, Intel Xeon).", "single points of a molecule or a capped cluster in HSE06-D3(BJ), ωB97M-V, r²SCAN+rVV10, in a triple-zeta basis, in PySCF, 2 runs (3 atoms): 9 to 12 s each on 8 vCPUs (AMD EPYC)."]}